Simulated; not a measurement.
{"formula": "Cu2ZnSnTe3Se", "space_group": "Cm", "property": "plasma frequency and Fermi velocity", "method": {"name": "r²SCAN+rVV10", "program": "The DFT code and BoltzTraP2 26.3.1", "known_error": "In our tests on 28 metals, its plasma frequencies missed the measured ones by 13% in the median and were mostly too high, most of all in the magnets Fe and FeSn, at 1.7 and 2.6 times the measured."}, "notes": ["BoltzTraP2 interpolated the bands from 2049 irreducible k-points. The sums over the Fermi surface are at 300 K, without spin–orbit coupling. The plasma frequency is Drude's, unscreened. All electrons are taken to have one mean free path λ, which isn't calculated. Correlations that make electrons heavier are left out.", "The remaining notes are on the crystal's structure and ground state.", "r²SCAN+rVV10 puts Cu's and Ag's filled d levels too high, so such a compound's gap is typically 0.6 to 1.1 eV too narrow, and can close."], "caution": "Some of these results are doubtful; see the notes after them.", "structure": {"cell": {"a": 8.444, "b": 8.486, "c": 7.312, "beta": 125.16}, "sites": [["Cu", "4b", 0, 0.2371, 0], ["Zn", "2a", 0.48, 0, 0.4782], ["Sn", "2a", 0.0043, 0, 0.483], ["Te", "2a", 0.5993, 0, 0.2122], ["Te", "4b", 0.1306, 0.2619, 0.7618], ["Se", "2a", 0.1218, 0, 0.2209]], "relaxed_in": "r²SCAN+rVV10", "starting_structure": "a calculated one from the Open Quantum Materials Database"}, "values": {"plasma_frequency_eV": 0.39, "rms_fermi_velocity_1e5_m_per_s": 2.77, "resistivity_times_mean_free_path_1e-16_ohm_m2": 980, "lowest_plasma_frequency_eV": 0.35, "highest_plasma_frequency_eV": 0.47, "resistivity_times_mean_free_path_along_best_axis_1e-16_ohm_m2": 685, "resistivity_times_mean_free_path_along_worst_axis_1e-16_ohm_m2": null}, "ground_state": {"method": "r²SCAN+rVV10", "program": "dft", "energy_above_hull_meV_per_atom": 42, "magnetic_order": "none"}, "notes_on_the_results": {"notes": ["The plasma frequency is 0.47 eV at 14° from a, 0.36 along b and 0.35 at 14° from the normal to the ab plane, with a root mean square of 0.39.", "The resistivity times λ is 685 × 10⁻¹⁶ Ω m² at 17° from a, 1200 at 17° from the normal to the ab plane and 1400 along b, with a harmonic mean of 980. A product of over 999 isn't given as a value, since it is only rough, and the k-mesh's noise can make it far too low.", "In this method it has few carriers, whose number rests on a slight overlap of the bands, so these figures are only rough."]}, "run_times": {"this_property": ["r²SCAN+rVV10 single point with band energies, 8 runs (8 atoms, 200 k-points): from 15 s (bands at 116 k-points) to 56 s (bands at 1,024 k-points) on 16 vCPUs (AMD EPYC), summing to 4.5 min.", "BoltzTraP2, band interpolation and Boltzmann transport, 4 runs (8 atoms, 4 bands): from 4 s (116 irreducible k-points) to 22 s (2,049 irreducible k-points) on 4 vCPUs (AMD EPYC), summing to 36 s.", "Together these used 74 vCPU-minutes."]}}